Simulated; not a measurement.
{"formula": "Ge5F12", "space_group": "P2_1/c", "property": "Bader charges", "method": {"name": "r²SCAN+rVV10, with Bader's analysis of the density", "program": "our DFT code", "known_error": "In our tests on over 100 crystals, our DFT code's and VASP's mean charges of an element differed by 0.01 e in the median, and by about 0.3 e at most, in perchlorates, where our DFT code's match a calculation with all the electrons."}, "notes": ["Sites are numbered by element in the order of the structure's list, and are given only where an element's atoms differ by 0.05 e or more.", "A Bader charge is not an oxidation state: in a salt it's usually smaller, and in an alloy it also counts how the atoms share the space.", "Our own script averages the atoms' charges, and gives any maximum of the density on a bond between two like atoms of a non-metal or metalloid to those atoms.", "The remaining notes are on the crystal's structure and ground state.", "The gap of a halide in r²SCAN+rVV10 is typically 25 to 35% too narrow, by our tests."], "caution": "The crystal's structure or ground state is in some doubt; see the notes after the results.", "values": {"mean_charges_e": {"Ge": 1.8, "F": -0.75}, "charges_of_unlike_sites_e": {"Ge1": 2.8, "Ge2": 1.56, "Ge3": 1.55}, "mean_basin_volumes_Å3": {"Ge": 15.0, "F": 13.9}}, "structure": {"cell": {"a": 8.325, "b": 7.559, "c": 7.678, "beta": 93.79}, "sites": [["Ge", "2a", 0, 0, 0], ["Ge", "4e", 0.2014, 0.0624, 0.62], ["Ge", "4e", 0.3981, 0.6368, 0.6718], ["F", "4e", 0.0471, 0.1343, 0.1836], ["F", "4e", 0.1394, 0.6661, 0.5887], ["F", "4e", 0.1654, 0.1035, 0.8895], ["F", "4e", 0.3347, 0.5617, 0.8809], ["F", "4e", 0.3482, 0.6204, 0.2339], ["F", "4e", 0.3744, 0.2113, 0.6608]], "relaxed_in": "r²SCAN+rVV10", "starting_structure": "a measured one from the Crystallography Open Database"}, "ground_state": {"method": "r²SCAN+rVV10", "program": "our DFT code", "energy_above_hull_meV_per_atom": 6, "magnetic_order": "none"}, "notes_on_the_results": {"notes": ["The remaining notes are on the crystal's structure and ground state.", "Its volume ends 6% smaller than in the measured structure from which it began, which is beyond the usual error."]}, "run_times": {"this_property": ["Our DFT code, r²SCAN+rVV10 single point with Bader charges (34 atoms, 90 k-points): 29 s on 16 vCPUs (AMD EPYC)."]}}